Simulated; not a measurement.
{"formula": "CsSnCl3", "space_group": "Pm-3m", "property": "relaxed structure and ground state", "method": {"name": "r²SCAN0", "program": "dft", "in_general": "The crystal is relaxed with density functional theory in a plane-wave PAW code, using r²SCAN0, a hybrid of r²SCAN with a quarter of exact exchange, with spin. DFT starts from a learned potential's guess (PET-MAD or PET-OMat) where that lies near the starting structure, and from the starting structure too where the guess goes far. A few collinear magnetic orders are tried wherever a moment survives, and the relaxation keeps the starting symmetry unless such an order lowers it. All this is at 0 K, for perfectly ordered crystals, without zero-point energy, spin–orbit coupling, a Hubbard U or long-range dispersion forces. Here r²SCAN relaxes each crystal first and searches its magnetic orders. r²SCAN0 then relaxes it again on a coarser k-mesh, and its energy is corrected to the usual mesh by the change that r²SCAN shows between the two. In HSE06, where we tested it, that leaves an error of about 2 meV per atom in an insulator, and up to 20 in a metal. Where both functionals give a crystal no moments and a gap of over 0.15 eV, and r²SCAN shows that the coarser mesh displaces its structure, that is corrected in the same way.", "caveats": ["r²SCAN0 is meant for wide gaps. In our tests, those that it put under 5 eV were 0.8 eV too wide on average."]}, "values": {"volume_Å3_per_atom": 34.48, "density_g_per_cm3": 3.45, "formation_energy_eV_per_atom": -1.612, "band_gap_eV": 1.94, "least_direct_gap_eV": 1.94, "magnetic_order": "none"}, "structure": {"cell": {"a": 5.565}, "sites": [["Cs", "1a", 0, 0, 0], ["Sn", "1b", 0.5, 0.5, 0.5], ["Cl", "3c", 0, 0.5, 0.5]], "relaxed_in": "r²SCAN0", "starting_structure": "a calculated one from the Materials Project", "before_relaxation": {"space_group": "Pm-3m", "cell": {"a": 5.565}, "sites": [["Cs", "1a", 0, 0, 0], ["Sn", "1b", 0.5, 0.5, 0.5], ["Cl", "3c", 0, 0.5, 0.5]]}}, "notes_on_the_results": {"notes": ["Relaxed CsSnCl₃: space group Pm-3m, 5 atoms in the primitive cell, 34.48 Å³ per atom, 3.45 g/cm³", "Neighbours: Cs has 12 Cl at 3.94 Å [CsCl₁₂ cuboctahedron]. Sn has 6 Cl at 2.78 Å [SnCl₆ octahedron]. Cl has 2 Sn at 2.78 Å (180° apart) and 4 Cs at 3.94 Å.", "Formation energy: −1.612 eV per atom, from bcc Cs (space group Im-3m), grey Sn (space group Fd-3m) and Cl₂ molecules.", "Magnetism: no moments.", "r²SCAN had relaxed the crystal to 34.48 Å³ per atom.", "Band gap (r²SCAN0): 1.94 eV, direct, at R. On this structure r²SCAN's gap is 0.99 eV, and direct. r²SCAN0 is meant for wide gaps. In our tests, those that it put under 5 eV were 0.8 eV too wide on average."]}, "run_times": {"this_calculation": ["r²SCAN single point, 3 runs (5 atoms): from 4 s (54 k-points, spin-polarised) to 6 s (54 k-points) on 4 vCPUs (Intel Xeon), summing to 16 s.", "r²SCAN relaxation, 2 runs (5 atoms): 3 s (108 k-points, 2 steps) and 4 s (256 k-points, 4 steps) on 4 vCPUs (AMD EPYC 9R45).", "r²SCAN0 relaxation (5 atoms, 54 k-points, 2 steps): 9 s on 16 vCPUs (AMD EPYC).", "r²SCAN single point with band energies, 2 runs (5 atoms, 128 k-points): 8 s (bands at 48 k-points) and 8 s (bands at 2 k-points) on 4 vCPUs (Intel Xeon).", "r²SCAN0 single point (5 atoms, 5×5×5 k-mesh): 15 s on 16 vCPUs (Intel Xeon).", "r²SCAN0 single point with band energies (5 atoms, 5×5×5 k-mesh, bands at 1 k-point): 15 s on 16 vCPUs (AMD EPYC).", "Together these used 13 vCPU-minutes."]}}